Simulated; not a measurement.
{"formula": "Mg2NiIr", "space_group": "P4/mmm", "property": "orbital make-up of the electronic states", "method": {"name": "r²SCAN, with Löwdin's projections of the states", "program": "our DFT code", "known_error": "In our tests on 61 crystals, our DFT code and VASP agreed within 0.05 eV on a centre and 1 point on a share nine times in ten, but another choice of orbitals often changes a share by 10 to 60% of itself, and typically moves a centre by 0.1 eV, or by 0.3 for an early metal's d and 0.7 for a metal's p."}, "notes": ["Our DFT code projects the states on free atoms' orbitals, made orthogonal by Löwdin's method, and our own script averages over energy, so counts and shares are approximate.", "A shell's centre is the mean energy of the middle 80% of its filled states, over all its element's atoms, and its marks are the means around their 10% and 90% points. Its count includes its share of the bonds, so a formally empty shell has one too.", "Energies are from the Fermi level, and states are counted down to −12 eV. A shell may have gaps between its marks, so its centre is a mean and needn't be a level. Weight in a distant band can pull a mark far out, and the centre too.", "Densities of states are of both spins, and are converged to about 5%, except beside narrow peaks and in dips. Those at the Fermi level are averaged over about 0.1 eV, so beside a steep edge they take in its tail.", "The rest of the states lies in shells that aren't named, such as most elements' outer s, or in no orbital, as between the atoms. Most metals' empty p shells aren't projected on, so their neighbours' counts and shares take in part of that weight.", "These states are calculated without spin–orbit coupling, which would split Ir 5d."], "caution": "The crystal's structure or ground state is in some doubt; see the notes after the results.", "values": {"filled_shells": {"Ni 3d": {"electrons_per_atom": 9.1, "centre_eV": -1.37, "lower_mark_eV": -2.6, "upper_mark_eV": -0.7}, "Ir 5d": {"electrons_per_atom": 8.7, "centre_eV": -2.15, "lower_mark_eV": -3.7, "upper_mark_eV": -0.8}}, "states_at_the_fermi_level_per_eV_per_atom": 0.37, "mean_states_per_eV_per_atom_in_ranges_from_the_fermi_level": {"−1.5 to 0 eV": 1.65, "−0.3 to 0 eV": 0.43, "0 to 0.3 eV": 0.32, "0 to 1.5 eV": 0.31}, "shares_at_the_fermi_level_percent": {"Ni 3d": 37, "Ir 5d": 24, "the rest": 39}, "states_at_the_fermi_level_per_eV_per_atom_of_its_element": {"Ni 3d": 0.55, "Ir 5d": 0.36}}, "structure": {"cell": {"a": 4.263, "c": 3.141}, "sites": [["Mg", "2e", 0, 0.5, 0.5], ["Ni", "1a", 0, 0, 0], ["Ir", "1c", 0.5, 0.5, 0]], "relaxed_in": "r²SCAN", "starting_structure": "a calculated one from the Alexandria database"}, "ground_state": {"method": "r²SCAN", "program": "our DFT code", "energy_above_hull_meV_per_atom": 67, "magnetic_order": "antiferromagnetic", "kind_of_order_is_decided_in_this_method": false}, "notes_on_the_results": {"notes": ["Within 1.5 eV of the Fermi level the density of states, per eV and atom and averaged over about 0.1 eV, is highest (2.81) at −1.15 eV. It stays above half of that from −1.68 to −0.63 eV, which reaches beyond those 1.5 eV. Within 1.5 eV of the Fermi level it is lowest (0.19) at +0.50 eV.", "The remaining notes are on the crystal's structure and ground state.", "The magnetic order is undecided, since the lowest states are too close to rank with confidence. DFT often gives a metal weak moments that the real one lacks, so this one's may not be real."]}, "run_times": {"this_property": ["Our DFT code, r²SCAN single point with density of states (16 atoms, 264 k-points, 1,344-point k-mesh for the density of states, spin-polarised): 71 s on 16 vCPUs (AMD EPYC)."]}}